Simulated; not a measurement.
{"formula": "Zn6Ga5Al", "space_group": "C2/m", "property": "optical response and colour of a metal", "method": {"name": "r²SCAN", "program": "dft", "known_error": "In our tests on 21 metals, its reflectance near 633 nm missed the measured one by 4 percentage points in the median, but by 19 to 28 in copper, TiN and AuAl₂, and in an earlier test by 38 in VN."}, "notes": ["The spectrum is that of independent particles, without local fields or spin–orbit coupling. The free electrons' damping isn't calculated, but taken as 0.1 eV. The transitions between bands are smeared by 0.1 eV, and their lifetimes, which would smooth peaks and dips, are left out.", "A reflectance is a flat surface's at normal incidence, and the colour is that of its mirror reflection in daylight. They and ε are means over polarisations. The film is free-standing and has that mean ε, and the sunlight is AM1.5G. The sphere is far smaller than the wavelength, and a value for a range is a mean over photon energy.", "The lowest plasmon is taken as the first energy at which ε₁ rises through zero with an ε₂ under 2, or under 5 if that zero is sharp. The strongest peak of energy loss can lie far higher. Over 8 eV ε₁ often grazes zero, so the plasmon can be many eV wide, and another zero could have counted. Its energy hasn't been tested against measurement."], "structure": {"cell": {"a": 5.274, "b": 9.002, "c": 8.276, "beta": 102.46}, "sites": [["Zn", "4i", 0.257, 0, 0.7515], ["Zn", "8j", 0.2472, 0.3362, 0.7499], ["Ga", "2a", 0, 0, 0], ["Ga", "4g", 0, 0.3299, 0], ["Ga", "4h", 0, 0.1665, 0.5], ["Al", "2d", 0, 0.5, 0.5]], "relaxed_in": "r²SCAN", "starting_structure": "a calculated one from the Alexandria database"}, "values": {"unscreened_plasma_energy_of_free_electrons_eV": 9.84, "least_unscreened_plasma_energy_over_polarisations_eV": 7.56, "polarisation_of_plasmon_and_onset": "in the direction in which the crystal conducts best", "lowest_plasmon_eV": 13.56, "interband_onset_eV": null, "reflectance_percent": {"450 nm": 85, "550 nm": 80, "633 nm": 79, "650 nm": 79}, "permittivity_at_633_nm": {"ε1": -22, "ε2": 34}, "interband_ε2": {"0.5 eV": 72, "0.75 eV": 36, "1 eV": 29, "1.25 eV": 29, "1.5 eV": 30, "2 eV": 34, "3 eV": 13, "5 eV": 1.8}, "plasmonic_quality_−ε1/ε2_at_633_nm": 0.66, "colour_CIELAB": {"L*": 92, "a*": 0, "b*": -3, "C*": 3}, "sunlight_absorbed_by_an_opaque_piece_percent": 17, "daylight_through_a_10_nm_film_percent": 9, "width_of_hyperbolic_range_eV": 0.0, "absorption_of_a_small_sphere_in_water_um2_per_um3": {"400 to 700 nm": 4.1, "700 to 1350 nm": 2.1}, "mean_interband_ε2_from_800_to_2500_nm": 35}, "ground_state": {"method": "r²SCAN", "program": "dft", "energy_above_hull_meV_per_atom": 77, "magnetic_order": "none"}, "notes_on_the_results": {"notes": ["The free electrons' plasma energy is 9.84 eV (10.8 along a, 10.8 along b and 7.6 perpendicular to the ab plane). The plasmon is given for light polarised in the direction in which the crystal conducts best. With the transitions between bands, the lowest plasmon lies at 13.56 eV, where that polarisation's ε₁ rises through zero and ε₂, with the free electrons' part, is 0.36.", "For light polarised in the direction in which the crystal conducts best, the ε₂ of the transitions between bands is already over 1 at 0.3 eV, the lowest energy that is looked at, so no onset is given. A clear window, in which it stays under 1 just above the plasmon, is looked for only where the plasmon lies under 5 eV.", "At 633 nm, by axis, ε is −42 + 24i along b, −42 + 25i along a and 17 + 53i perpendicular to the ab plane. Depending on the polarisation, the reflectance runs from 65 to 87%, a contrast of 22 points.", "The absorption of a small sphere of it in water has no strong, clear peak between 0.5 and 5 eV, but rises to 33 μm² per μm³ by 5 eV. The sphere's plasmon needs ε₁ near −3.5 and a small ε₂.", "From 1.42 eV to 2.12 eV, ε₁ is negative for one polarisation and positive for another. But to count as hyperbolic it has to be larger in size than ε₂ in both, and no such range is 0.05 eV wide. Within that stretch it comes nearest at 1.76 eV, where ε is −52 + 28i along b and 18 + 33i perpendicular to the ab plane."]}, "run_times": {"this_property": ["r²SCAN single point with independent-particle optics (12 atoms, 324 k-points, 132 bands, k·p interpolation between the k-points): 2.7 min on 16 vCPUs (Intel Xeon)."]}}